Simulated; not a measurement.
{"formula": "InAlBi2", "space_group": "I-42d", "property": "relaxed structure and formation energy", "method": {"name": "r²SCAN+rVV10", "program": "dft", "known_error": "On compounds with a large volume per atom in our tests, it missed measured formation enthalpies by 0.06 eV per atom and volumes by 1.7% on average. Its competing phases and elements may have used one too. Put on one zero, their energies agreed within 0.13 meV per atom in nine of ten, but about one magnetic run in fifty ended in another state."}, "notes": ["A learned potential took the relaxation's first steps, and DFT finished it. No distortion of lower symmetry was looked for, except any that an order of spins or orbitals brings, so the crystal may be unstable against one.", "The values with spin–orbit coupling rest on a further run, with no atom moved. All the others leave it out. In our tests on four compounds of Pb, formation energies lay 0.12 eV per atom below measured enthalpies on average without the coupling, and 0.03 below with it.", "The hull is built from a list of measured and predicted phases of these elements, in the same method. Most of those were relaxed by a learned potential and then loosely by DFT, which in a few left the potential's cell as it was.", "Without spin–orbit coupling, which lowers free atoms of Tl, Pb, Bi and Po, the cohesive energy is too high.", "The formation energy is relative to fcc In, fcc Al and rhombohedral Bi.", "Our list of phases has no other structure of this formula, so none was compared."], "caution": "Some of these results are doubtful; see the notes after them.", "structure": {"cell": {"a": 6.528, "c": 13.021}, "sites": [["In", "4a", 0, 0, 0], ["Al", "4b", 0, 0, 0.5], ["Bi", "8d", 0.2706, 0.25, 0.125]], "relaxed_in": "r²SCAN+rVV10", "before_relaxation": {"source": "a calculated one from the Alexandria database", "space_group": "I-42d", "cell": {"a": 6.648, "c": 13.257}, "sites": [["In", "4a", 0, 0, 0], ["Al", "4b", 0, 0, 0.5], ["Bi", "8d", 0.2711, 0.25, 0.125]]}}, "values": {"formation_energy_eV_per_atom": -0.007, "energy_above_hull_meV_per_atom": 13, "cohesive_energy_eV_per_atom": 2.88, "band_gap_eV": 0.0, "states_at_fermi_level_per_eV_per_atom": 0.003, "unenhanced_sommerfeld_coefficient_mJ_per_K2_per_mol_of_atoms": 0.008, "density_g_per_cm3": 6.7, "volume_Å3_per_atom": 34.68, "magnetic_order": "none", "formation_energy_with_spin_orbit_eV_per_atom": 0.017, "band_gap_with_spin_orbit_eV": 0.0, "states_at_fermi_level_with_spin_orbit_per_eV_per_atom": 0.02, "dimensions_of_bonding": 3, "is_polar": false, "nearest_neighbours_Å": {"Al–Bi": 2.75, "In–Bi": 2.9}, "neighbours": {"In": "4 Bi at 2.90 Å [tetrahedron]", "Al": "4 Bi at 2.75 Å [tetrahedron]", "Bi": "2 Al at 2.75 Å and 2 In at 2.90 Å"}, "lowest_mixture_of_other_formulas": [{"formula": "InBi", "space_group": "F-43m", "share_of_atoms": 0.5, "formation_energy_eV_per_atom": -0.04, "structure_is_from": "the Materials Project"}, {"formula": "Al", "share_of_atoms": 0.25}, {"formula": "Bi", "share_of_atoms": 0.25}], "energy_above_that_mixture_meV_per_atom": 13}, "notes_on_the_results": {"notes": ["The states at the Fermi level are averaged over about 0.1 eV. The mesh of k-points doesn't resolve so few, so they and the Sommerfeld coefficient are only rough.", "The InBi in the mixture lies 13 meV per atom below a measured form, which is in space group P4/nmm (COD 9008957).", "No moments survive from a start with parallel spins.", "Any gap is under 0.05 eV, as the valence and conduction bands touch or nearly do. They are at most 0.01 eV apart.", "With spin–orbit coupling it has no gap, as the valence and conduction bands overlap by at least 0.16 eV.", "Its bands, in r²SCAN+rVV10, touch or overlap only slightly, and that functional can close a real gap."]}, "run_times": {"relaxation_and_ground_state": ["The learned potential PET-MAD, first guess at the structure, which DFT may not use (8 atoms): 13 s on 4 vCPUs (AMD EPYC).", "r²SCAN+rVV10 single point, 4 runs (8 atoms): from 8 s (32 k-points, spin-polarised) to 18 s (392 k-points) on 4 vCPUs (Intel Xeon), summing to 54 s.", "r²SCAN+rVV10 relaxation (8 atoms, 147 k-points, 5 steps): 27 s on 4 vCPUs (Intel Xeon).", "r²SCAN+rVV10 single point with band energies, 3 runs (8 atoms, 144 k-points): from 6 s (bands at 4 k-points) to 17 s (bands at 90 k-points) on 4 vCPUs, summing to 39 s.", "r²SCAN+rVV10 single point with band energies (8 atoms, 144 k-points, bands at 278 k-points): 13 s on 16 vCPUs (AMD EPYC).", "r²SCAN+rVV10 single point with density of states (8 atoms, 75 k-points, 600-point k-mesh for the density of states): 47 s on 4 vCPUs (Intel Xeon 6975P-C).", "r²SCAN+rVV10+SOC single point with density of states (8 atoms, 75 k-points, 600-point k-mesh for the density of states): 16 s on 16 vCPUs (AMD EPYC).", "r²SCAN+rVV10+SOC single point with band energies (8 atoms, 75 k-points, bands at 10 k-points): 42 s on 4 vCPUs (Intel Xeon 6975P-C).", "Together these used 23 vCPU-minutes."]}}